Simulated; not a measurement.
{"formula": "LiPrHf2N4", "space_group": "Cmcm", "property": "Bader charges", "method": {"name": "r²SCAN, with Bader's analysis of the density", "program": "our DFT code", "known_error": "In our tests on ten compounds of lanthanides with 4f in the core, our DFT code's charge on the lanthanide was 0.03 to 0.08 e higher than VASP's, and no other element's differed by more."}, "notes": ["A Bader charge is not an oxidation state: in a salt it's usually smaller, and in an alloy it also counts how the atoms share the space.", "Our own script averages the atoms' charges, and gives any maximum of the density on a bond between two like atoms of a non-metal or metalloid to those atoms.", "The values leave out spin–orbit coupling.", "The remaining notes are on the crystal's structure and ground state.", "Pr is calculated as trivalent, with its 4f electrons held in the core, so their moment and levels are left out. Its PAW file is pslibrary's, regenerated with an added f projector that was set by agreement with VASP.", "The ground state's values with spin–orbit coupling are our DFT code's without it, plus the changes that VASP finds in r²SCAN, since our DFT code can't add it with our PAW files that hold 4f electrons in the core."], "caution": "The crystal's structure or ground state is in some doubt; see the notes after the results.", "structure": {"cell": {"a": 3.286, "b": 10.758, "c": 11.019}, "sites": [["Li", "4c", 0, 0.1618, 0.25], ["Pr", "4c", 0, 0.8943, 0.25], ["Hf", "8f", 0, 0.3658, 0.5578], ["N", "4a", 0, 0, 0], ["N", "4c", 0, 0.565, 0.25], ["N", "8f", 0, 0.2614, 0.1088]], "relaxed_in": "r²SCAN", "starting_structure": "a calculated one from the Alexandria database"}, "values": {"mean_charges_e": {"Li": 0.83, "Pr": 1.93, "Hf": 2.37, "N": -1.88}, "mean_basin_volumes_Å3": {"Li": 2.4, "Pr": 17.0, "Hf": 10.7, "N": 14.2}}, "ground_state": {"method": "r²SCAN", "program": "our DFT code", "energy_above_hull_meV_per_atom": 0, "magnetic_order_without_4f_moments": "none"}, "notes_on_the_results": {"notes": ["The remaining notes are on the crystal's structure and ground state.", "In r²SCAN, a gap as narrow as this crystal's is often half the real one, or less."]}, "run_times": {"this_property": ["Our DFT code, r²SCAN single point with Bader charges (16 atoms, 192 k-points): 44 s on 4 vCPUs (Intel Xeon)."]}}